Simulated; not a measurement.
{"formula": "Y4InAsTe2", "space_group": "P2/m", "property": "optical response and colour of a metal", "method": {"name": "r²SCAN+rVV10", "program": "dft", "known_error": "In our tests on 21 metals, its reflectance near 633 nm missed the measured one by 4 percentage points in the median, but by 19 to 28 in copper, TiN and AuAl₂, and in an earlier test by 38 in VN."}, "notes": ["The spectrum is that of independent particles, without local fields or spin–orbit coupling. The free electrons' damping isn't calculated, but taken as 0.1 eV. The transitions between bands are smeared by 0.1 eV, and their lifetimes, which would smooth peaks and dips, are left out.", "A reflectance is a flat surface's at normal incidence, and the colour is that of its mirror reflection in daylight. They and ε are means over polarisations. The film is free-standing and has that mean ε, and the sunlight is AM1.5G. The sphere is far smaller than the wavelength, and a value for a range is a mean over photon energy.", "The lowest plasmon is taken as the first energy at which ε₁ rises through zero with an ε₂ under 2, or under 5 if that zero is sharp. The strongest peak of energy loss can lie far higher. Over 8 eV ε₁ often grazes zero, so the plasmon can be many eV wide, and another zero could have counted. Its energy hasn't been tested against measurement."], "structure": {"cell": {"a": 7.493, "b": 4.203, "c": 7.538, "beta": 108.53}, "sites": [["Y", "2m", 0.2642, 0, 0.7764], ["Y", "2n", 0.252, 0.5, 0.2355], ["In", "1a", 0, 0, 0], ["As", "1e", 0.5, 0.5, 0], ["Te", "1f", 0, 0.5, 0.5], ["Te", "1g", 0.5, 0, 0.5]], "relaxed_in": "r²SCAN+rVV10", "starting_structure": "a calculated one from the Alexandria database"}, "values": {"unscreened_plasma_energy_of_free_electrons_eV": 2.36, "least_unscreened_plasma_energy_over_polarisations_eV": 2.16, "polarisation_of_plasmon_and_onset": "in the direction in which the crystal conducts best", "lowest_plasmon_eV": 15.32, "interband_onset_eV": null, "reflectance_percent": {"450 nm": 33, "550 nm": 33, "633 nm": 34, "650 nm": 34}, "permittivity_at_633_nm": {"ε1": 4.5, "ε2": 8.6}, "interband_ε2": {"0.5 eV": 25, "0.75 eV": 27, "1 eV": 18, "1.25 eV": 13, "1.5 eV": 10, "2 eV": 8.4, "3 eV": 8.9, "5 eV": 8.4}, "colour_CIELAB": {"L*": 64, "a*": 1, "b*": -1, "C*": 1}, "sunlight_absorbed_by_an_opaque_piece_percent": 60, "daylight_through_a_10_nm_film_percent": 45, "width_of_hyperbolic_range_eV": 0.0, "absorption_of_a_small_sphere_in_water_um2_per_um3": {"400 to 700 nm": 15, "700 to 1350 nm": 9.3}, "mean_interband_ε2_from_800_to_2500_nm": 19}, "ground_state": {"method": "r²SCAN+rVV10", "program": "dft", "energy_above_hull_meV_per_atom": 71, "magnetic_order": "none"}, "notes_on_the_results": {"notes": ["The free electrons' plasma energy is 2.36 eV (2.6 at 35° from a, 2.3 along b and 2.2 at 53° from c). The plasmon is given for light polarised in the direction in which the crystal conducts best. That polarisation's ε₁ first rises through zero at 0.47 eV, but with an ε₂ of 25 that is too damped to count as a plasmon. The lowest zero that is sharp, or has little loss, is the plasmon at 15.32 eV.", "Up to 8 eV, the mean ε₂ of the transitions between bands has a local peak of 30 at 0.6 eV. For light polarised in the direction in which the crystal conducts best, the ε₂ of the transitions between bands is already over 1 at 0.3 eV, the lowest energy that is looked at, so no onset is given. A clear window, in which it stays under 1 just above the plasmon, is looked for only where the plasmon lies under 5 eV.", "At 633 nm, depending on the polarisation, the reflectance runs from 30 to 37%, a contrast of 7 points.", "The absorption of a small sphere of it in water has no strong, clear peak between 0.5 and 5 eV, but rises to 46 μm² per μm³ by 5 eV. The sphere's plasmon needs ε₁ near −3.5 and a small ε₂.", "From 0.73 eV to 1.42 eV, ε₁ is negative for one polarisation and positive for another, and that is the widest of several such stretches. But to count as hyperbolic it has to be larger in size than ε₂ in both, and no such range is 0.05 eV wide. Within that stretch it comes nearest at 1.18 eV, where ε is −3.2 + 14i along b and 3.5 + 14i at 46° from a."]}, "run_times": {"this_property": ["r²SCAN+rVV10 single point with independent-particle optics (8 atoms, 250 k-points, 135 bands, k·p interpolation between the k-points): 42 s on 16 vCPUs (AMD EPYC)."]}}